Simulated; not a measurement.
{"formula": "Hf3SiO8", "space_group": "I-42m", "property": "point defect", "of": {"defect": "interstitial O"}, "method": {"name": "r²SCAN supercell at one k-point, searched from several starting structures in PBEsol, relaxed in VASP, given its energies by single points in our DFT code, corrected for its size, and set against HSE06's band edges", "program": "VASP 6.6.1 for the supercells' structures, with our DFT code for their energies, our DFT code for the band edges and the permittivity, and pydefect 0.10.1 for the correction", "known_error": "This sort of defect wasn't checked systematically, but donors' levels deeper than 0.1 eV were 0.4 eV from measured ones on average, and anion vacancies' 0.6 eV; formation energies were 0.5 eV off for Schottky and Frenkel pairs, nearly all in halides, and a like calculation of neutral oxygen vacancies was 0.8 eV off. All those tests but the oxygen vacancies' had VASP's energies for the supercells, and not our DFT code's. The cells weren't relaxed again in our DFT code, which would usually change the energies only slightly. A capture's relaxation and emission peak are more sensitive to that."}, "notes": ["Charges from +4 to −2 were calculated, in a supercell of 96 atoms whose images lie 9.9 Å apart. There, at one mean-value k-point, away from Γ, VASP relaxed 22 defect structures with PBEsol, and then, with r²SCAN, the best at each charge that the defect held. A relaxation stops, often at its first step in the second functional, once it is predicted to gain under 4 meV more in the first or 8 meV in the second, and that gain is counted. One that runs out of steps may have up to 50 meV left. The size correction (after Kumagai and Oba) uses a static permittivity of 15 to 22 by axis.", "The remaining notes are on the crystal's structure and ground state.", "The gap in r²SCAN is typically 20 to 30% too narrow, by our tests."], "caution": "Some of these results are doubtful; see the notes after them.", "values": {"host_band_gap_eV": 6.32, "stable_charges": null, "transition_levels": [{"charges": "+2/+1", "above_valence_band_eV": 0.24, "below_conduction_band_eV": 6.07}, {"charges": "+1/0", "above_valence_band_eV": 1.17, "below_conduction_band_eV": 5.14}, {"charges": "0/-2", "above_valence_band_eV": 2.45, "below_conduction_band_eV": 3.87}], "formation_energy_with_fermi_level_at_valence_band_top_eV": {"+3": 2.26, "+2": 1.94, "+1": 2.19, "0": 3.36, "-1": 6.61, "-2": 8.26}, "formation_energy_with_fermi_level_in_mid_gap_eV": 1.94, "growth_for_these_energies": {"favours_the_defect": "most", "chemical_potentials_from_elements_at_0_K_eV": {"O": -1.1}, "in_equilibrium_with": ["the phases into which the crystal would decompose, in its place", "O₂ gas at 1000 K and 1 bar"]}, "opposite_growth": {"chemical_potentials_from_elements_at_0_K_eV": {"O": -4.65}, "in_equilibrium_with": ["the phases into which the crystal would decompose, in its place", "elemental Si", "solid HfO₂ from the Materials Project"], "adds_to_formation_energy_eV": 3.55}, "unpaired_electrons": {"+2": 0, "+1": 1, "0": 0, "-2": 0}, "capture_of_a_carrier": {"charge_before": 1, "captures": "electron", "zero_phonon_line_eV": 5.14, "relaxation_energy_eV": 1.31, "mean_phonon_energy_meV": 85, "huang_rhys_factor": 15.4, "classical_barrier_to_nonradiative_capture_eV": 2.82, "emission_peak_if_radiative_eV": 3.84, "emission_width_at_300_K_eV": 0.81}}, "structure": {"cell": {"a": 4.934, "c": 10.405}, "sites": [["Hf", "2a", 0, 0, 0], ["Hf", "4d", 0, 0.5, 0.25], ["Si", "2b", 0, 0, 0.5], ["O", "8i", 0.19, 0.19, 0.1614], ["O", "8i", 0.2026, 0.2026, 0.4162]], "relaxed_in": "r²SCAN", "starting_structure": "an ordered model of a disordered alloy, made by putting other elements into a structure from the Materials Project or the Crystallography Open Database and relaxing it with the learned potential PET-OMat"}, "ground_state": {"method": "r²SCAN", "program": "our DFT code", "energy_above_hull_meV_per_atom": 58, "magnetic_order": "none"}, "notes_on_the_results": {"notes": ["Aligned by the mean electrostatic potential, HSE06's valence-band top lies 0.74 eV below r²SCAN's, and its conduction-band bottom 0.46 eV above r²SCAN's, whose gap is 5.11 eV with the supercell's settings. These values leave out spin–orbit coupling, which hardly changes the ground state's gap. Unless it is said below, a deep level stays put while those edges move, so its depth changes by that edge's shift.", "The formation energies and levels are from single points in our DFT code with r²SCAN, at the same k-point, on the structures that VASP relaxed: the perfect cell's and the defect's at charges of +3, +2, +1, 0, −1 and −2. The elements' energies are our DFT code's too, as the chemical potentials are. The structures, the spins, the orbitals that decide which states count and the relaxation that follows a capture are VASP's. So are r²SCAN's own gap and band edges above, and the energy by which the perfect crystal traps a carrier, which therefore compares only roughly with the energies here.", "The level (0/−2) takes more than one electron at once (negative U), and there the charge −1 lies 0.81 eV higher.", "At a charge of −2, it has 5 Hf at 2.22 to 2.34 Å and 8 O at 2.26 to 2.60 Å, and 2 O atoms have moved 0.8 Å away from it. At a charge of 0, it has 1 O at 1.45 Å. At a charge of +1, with one unpaired electron and 71% of the atoms' spin on two O, it has 1 O at 1.34 Å, and one Si atom has moved 0.8 Å away from it. At a charge of +2, it has 2 O at 1.51 Å.", "These energies put the crystal 58 meV per atom above its competing phases of other formulas, so it is taken as level with them, which narrows the chemical potentials' range or fixes them. From its element at 0 K, whatever else that would form, it costs 1.10 eV less.", "At a charge of +1 the defect can capture an electron from the conduction-band bottom, which frees 5.14 eV. The atoms then move, by 2.9 amu^½ Å in mass-weighted distance, and give 1.31 eV to phonons, so the emission peaks at 3.84 eV. Of that relaxation, 0.35 eV is the correction for the cell's size, mostly for the ions' polarisation beyond it. The motion and its forces are only those within the cell. By the forces that set off that motion, the phonons' mean energy is 85 meV, and so the Huang–Rhys factor is 15. That makes the band 0.78 eV wide at half its height in the cold, and 0.81 eV at 300 K. The two states' parabolas cross 2.8 eV up, which is the classical barrier to capture without light. Any error in HSE06's gap passes into these energies. Stiff modes rule the phonons' mean energy, so the Huang–Rhys factor is a lower bound. The electron is taken from its band's edge, though by this method it first traps itself in this crystal, by 0.60 eV, which would lower the zero-phonon line by as much. In our tests in GaN, this method's emission peaks were 0.15 to 0.9 eV too low.", "That near the valence-band top, and at so high a charge, (+2/+1) may not lie in the gap at all, given the error of the correction for the cell's size.", "A separate search, for the crystal's doping limits, found this defect lower, with a formation energy at the valence-band top of 14.10 eV at a charge of −3 (for a charged state, that is VASP's energy plus the two codes' difference in this study). So which charges are stable isn't settled, nor is any level or energy that this undercuts.", "These numbers aren't settled, and are only for information. The charges that came out stable are +2, +1, 0 and −2.", "O₂ is taken as no richer than at 1000 K and 1 bar, and all else is at 0 K. With the Fermi level less than 2.19 eV below the conduction-band bottom its energy is below zero, so it would form until it had pushed the Fermi level back. No growth is in equilibrium with so unstable a crystal. Its own atoms' chemical potentials are on average 0.06 eV higher than those that are used, and one element's may be several times that, which would shift the formation energies, but not the levels.", "At a charge of +3, where it isn't stable, the last carriers may be the band's own, which only so small a cell holds near the defect. The level (+2/+1) lies inside r²SCAN's own valence band, and would leave the gap if it moved with that edge to HSE06's. By this method, the last hole at a charge of +2 is bound hardly more deeply, if at all, than one that traps itself in the perfect crystal, which gains 0.67 eV with its self-interaction avoided. So it may belong or pass to the host, and that charge may not be stable. Each charge's spin was chosen in PBEsol, at a k-point that splits degenerate levels, so a higher one may be the true one. Only its likeliest places were calculated, so a lower one may have been missed. Only the nearest neighbours are listed, so longer bonds may be left out. HSE06 often makes so wide a gap too narrow, by a few tenths of an eV or, in the widest, by over 2 eV, so levels may lie further from one edge or both than is given, and one just inside the true gap may be missed. The edges' error also passes into the formation energies of charged states, and of those with a shallow or localised carrier."]}, "run_times": {"this_property": ["Our DFT code, HSE06 single point with band energies (12 atoms, 75 k-points, bands at 5 k-points): 48 s on 16 vCPUs (AMD EPYC).", "Our DFT code, r²SCAN single point with band energies (12 atoms, 147 k-points, bands at 4 k-points): 10 s on 4 vCPUs (AMD EPYC).", "Our DFT code, r²SCAN DFPT Γ-point phonons, permittivity and Born charges with their ground state (12 atoms, 75 k-points, further k-points of its own for the field's response): 17 s on 16 vCPUs (AMD EPYC).", "pydefect, finite-size charge corrections, 23 runs: 2 to 3 s each on 4 vCPUs, summing to 50 s.", "Our DFT code, r²SCAN single point, 7 runs (1 k-point): from 37 s (97 atoms) to 80 s (97 atoms, spin-polarised, charged cell) on 4 vCPUs (Intel Xeon), summing to 6.6 min.", "Its runs, timed or not, include those on the perfect crystal, and any on an element, but not those behind its hull of competing phases."]}}